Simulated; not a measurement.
{"formula": "CaAmV2O8", "space_group": "I-4m2", "property": "effective masses", "method": {"name": "r²SCAN without spin–orbit coupling or phonons, as the bare bands' conductivity masses, averaged over each edge's carriers at 300 K", "program": "The DFT code and BoltzTraP2 26.3.1"}, "notes": ["A carrier's mass is the harmonic mean over directions.", "The distance to the next band is the least at one k-point, among the states within 0.1 eV of the edge.", "A density-of-states mass is that of one band with both spins which would hold as many carriers.", "The moments are held in their order, which a real crystal may have lost at 300 K. Another order, even of nearly the same energy, can halve or double a heavy mass.", "Values are capped at 50 mₑ. A heavier mass is only rough, and the interpolation's noise can make it far too light.", "In reality an actinide's 5f bands are much changed by spin–orbit coupling and by correlation, which are left out, so the figures for any edge that is made of them are only a rough guide.", "Coordinates of k are in the reciprocal axes of the conventional cell.", "The remaining notes are on the crystal's structure and ground state.", "Nearly all the compounds of Am from which the hull is built are copies of like elements' compounds, so a missing competing phase is likelier than usual.", "A partly filled 5f shell has several states in r²SCAN, and a calculation can end in one that is up to 0.1 eV per atom above the lowest, with another gap and another ranking of the magnetic orders. In our tests against measurement, r²SCAN bound trivalent americium too weakly, by about 0.8 eV for each Am atom, and tetravalent by 0.4. So it can make americium divalent where it really isn't.", "r²SCAN puts the filled 5f levels of americium too high and the empty ones too low, so the real gap may be much wider than r²SCAN's, as it was by 1.5 to 2 eV in our tests of three dioxides.", "r²SCAN can choose the wrong magnetic order, or give one to a crystal that really has none."], "caution": "Some of these results are doubtful; see the notes after them.", "values": {"electron_mass_mₑ": 11, "electron_masses_by_direction_mₑ": {"in the ab plane": "over 50", "along c": 4.3}, "electron_density_of_states_mass_mₑ": 18, "effective_density_of_conduction_states_at_300_K_per_cm3": 1.9e+21, "conduction_bottom_at": "zone-boundary point k = (0.5, 0.5, 0.5)", "distance_to_the_next_conduction_band_of_its_spin_eV": 0.0, "distance_to_the_conduction_bottom_of_the_other_spin_eV": 1.95, "hole_mass_mₑ": 5.5, "hole_masses_by_direction_mₑ": {"in the ab plane": 5.3, "along c": 6.1}, "hole_density_of_states_mass_mₑ": 4.6, "effective_density_of_valence_states_at_300_K_per_cm3": 2.5e+20, "valence_top_at": "zone-boundary point k = (0.5, 0.5, 0)", "distance_to_the_next_valence_band_of_its_spin_eV": 0.0, "distance_to_the_valence_top_of_the_other_spin_eV": 0.5}, "structure": {"cell": {"a": 7.177, "c": 6.299}, "sites": [["Ca", "2a", 0, 0, 0], ["Am", "2c", 0, 0.5, 0.25], ["V", "2b", 0, 0, 0.5], ["V", "2d", 0, 0.5, 0.75], ["O", "8i", 0.1871, 0, 0.6682], ["O", "8i", 0.3213, 0, 0.0716]], "relaxed_in": "r²SCAN", "starting_structure": "a guess, made by putting other elements into another crystal's structure, with its cell estimated from like compounds, by learned potentials and a fit to DFT's volumes"}, "ground_state": {"method": "r²SCAN", "program": "dft", "energy_above_hull_meV_per_atom": 8, "magnetic_order": "ferromagnetic"}, "notes_on_the_results": {"notes": ["Electrons, whose edge lies at the zone-boundary point k = (0.5, 0.5, 0.5): 55 mₑ in the ab plane and 4.31 along c, with a harmonic mean of 11.2. Their density-of-states mass, that of one band with both spins which would hold as many carriers as all their valleys do, is 17.6 mₑ. At the edge's own wavevector, the next band of its spin lies 0.10 eV higher. Among the states within 0.1 eV of the edge, that vertical distance falls to zero. The other spin's edge lies about 1.95 eV higher.", "HSE06 puts the valence top near k = (0, 0, 0.48), so the holes' masses may differ from these.", "The gap of these bands, 0.61 eV, is well under HSE06's, 2.18, so their edges may be other states than the real ones, or have other shapes.", "The remaining notes are on the crystal's structure and ground state.", "The ground state's moments on americium are the spins alone, without the orbital moments that spin–orbit coupling brings. The real moments on americium, and their order, may be quite different, or they may vanish."], "on_the_method": {"known_error": "We have no test on magnets or on bands as narrow as its electrons' and holes', whose masses depend strongly on the functional, and whose real carriers often hop as small polarons."}}, "run_times": {"this_property": ["r²SCAN single point with band energies, 4 runs (12 atoms, 256 k-points, spin-polarised): from 48 s (bands at 40 k-points) to 83 s (bands at 320 k-points) on 16 vCPUs (Intel Xeon), summing to 4.1 min.", "BoltzTraP2, band interpolation and Boltzmann transport (12 atoms, 6 bands, 218 irreducible k-points): 7 s on 4 vCPUs (AMD EPYC).", "Together these used 66 vCPU-minutes."]}}